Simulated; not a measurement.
{"series": "Ions by the loss of Br from SbF₃₋ₙBrₙ, in the gas", "what_changes": "the number of F ligands that Br replaces, n", "about": "These values are gathered from the members' own records, and the series may have further members that aren't given here. A pair of members is compared in the methods that have both. The methods disagree on it if two put it in opposite orders, each by more than any stated margin, and it's otherwise too close to tell if one is within that margin. Signs are counted likewise. A percentage is null where the mean size is within the margin. Agreement between methods doesn't show that they're right.", "quantities": [{"quantity": "the threshold at 0 K of dissociative attachment, with the electron on what is lost, in eV", "methods_and_checks": ["A threshold is the least energy that an electron has to bring for the parts at rest, with no barrier or resonance calculated, and a negative one means that the step gives out energy. Single points in PySCF, in a triple-zeta basis with diffuse functions (quadruple zeta for CCSD(T)), on ωB97X-D3(BJ) structures, with a shared spin–orbit shift and, unless the value is vertical, zero-point energy. A member may never have been made. Each ion has the lowest form that any start reached. Other isomers weren't searched for, and may lie lower. Thresholds of attachment aren't checked against measurements."], "members": [{"member": "e⁻ + SbF2Br → SbF2 + Br⁻", "ωB97M-V": -0.3, "PBE0-D3(BJ)": -0.21, "r²SCAN-D4": -0.21, "B2GP-PLYP-D3(BJ)": -0.23, "CCSD(T)": -0.25}, {"member": "e⁻ + SbFBr2 → SbFBr + Br⁻", "ωB97M-V": -0.45, "PBE0-D3(BJ)": -0.35, "r²SCAN-D4": -0.37, "B2GP-PLYP-D3(BJ)": -0.36, "CCSD(T)": -0.4}, {"member": "e⁻ + SbBr3 → SbBr2 + Br⁻", "ωB97M-V": -0.59, "PBE0-D3(BJ)": -0.49, "r²SCAN-D4": -0.53, "B2GP-PLYP-D3(BJ)": -0.49, "CCSD(T)": -0.55}], "agreement": {"margin": 0.05, "all methods": {"on_each_member's_sign": {"agree": 3, "disagree": 0}, "on_each_pair's_order": {"agree": 3, "disagree": 0}}, "PBE0-D3(BJ) against ωB97M-V": {"on_each_member's_sign": {"agree": 3, "disagree": 0}, "on_each_pair's_order": {"agree": 3, "disagree": 0}, "mean_difference": 0.0967, "mean_absolute_difference_as_percent_of_the_mean_size": 21.6, "mean_absolute_difference_in_changes_between_members_as_percent_of_their_mean_size": 3.4}, "r²SCAN-D4 against ωB97M-V": {"on_each_member's_sign": {"agree": 3, "disagree": 0}, "on_each_pair's_order": {"agree": 3, "disagree": 0}, "mean_difference": 0.0767, "mean_absolute_difference_as_percent_of_the_mean_size": 17.2, "mean_absolute_difference_in_changes_between_members_as_percent_of_their_mean_size": 10.3}, "B2GP-PLYP-D3(BJ) against ωB97M-V": {"on_each_member's_sign": {"agree": 3, "disagree": 0}, "on_each_pair's_order": {"agree": 3, "disagree": 0}, "mean_difference": 0.0867, "mean_absolute_difference_as_percent_of_the_mean_size": 19.4, "mean_absolute_difference_in_changes_between_members_as_percent_of_their_mean_size": 10.3}, "CCSD(T) against ωB97M-V": {"on_each_member's_sign": {"agree": 3, "disagree": 0}, "on_each_pair's_order": {"agree": 3, "disagree": 0}, "mean_difference": 0.0467, "mean_absolute_difference_as_percent_of_the_mean_size": 10.4, "mean_absolute_difference_in_changes_between_members_as_percent_of_their_mean_size": 3.4}}}, {"quantity": "the threshold at 0 K of dissociative ionisation, in eV", "methods_and_checks": ["A threshold is the least energy that an electron has to bring for the parts at rest, with no barrier or resonance calculated, and a negative one means that the step gives out energy. Single points in PySCF, in a triple-zeta basis with diffuse functions (quadruple zeta for CCSD(T)), on ωB97X-D3(BJ) structures, with a shared spin–orbit shift and, unless the value is vertical, zero-point energy. A member may never have been made. Each ion has the lowest form that any start reached. Other isomers weren't searched for, and may lie lower. The check that follows covers only the members that are marked as within it. On 16 measured thresholds of dissociative ionisation (of halomethanes, three hydrides and three carbonyls), ωB97M-V is off by a mean of 0.25 eV (2.1%), which passes the limit of 3% that was set beforehand, as do its trends."], "members": [{"member": "e⁻ + SbF2Br → SbF2⁺ + Br + 2 e⁻", "ωB97M-V": 11.58, "PBE0-D3(BJ)": 11.76, "r²SCAN-D4": 11.82, "B2GP-PLYP-D3(BJ)": 11.63, "CCSD(T)": 11.6}, {"member": "e⁻ + SbFBr2 → SbFBr⁺ + Br + 2 e⁻", "ωB97M-V": 11.13, "PBE0-D3(BJ)": 11.26, "r²SCAN-D4": 11.3, "B2GP-PLYP-D3(BJ)": 11.16, "CCSD(T)": 11.14}, {"member": "e⁻ + SbBr3 → SbBr2⁺ + Br + 2 e⁻", "ωB97M-V": 10.78, "PBE0-D3(BJ)": 10.87, "r²SCAN-D4": 10.89, "B2GP-PLYP-D3(BJ)": 10.79, "CCSD(T)": 10.78}], "agreement": {"margin": 0.05, "all methods": {"on_each_member's_sign": {"agree": 3, "disagree": 0}, "on_each_pair's_order": {"agree": 3, "disagree": 0}}, "PBE0-D3(BJ) against ωB97M-V": {"on_each_member's_sign": {"agree": 3, "disagree": 0}, "on_each_pair's_order": {"agree": 3, "disagree": 0}, "mean_difference": 0.133, "mean_absolute_difference_as_percent_of_the_mean_size": 1.2, "mean_absolute_difference_in_changes_between_members_as_percent_of_their_mean_size": 11.2}, "r²SCAN-D4 against ωB97M-V": {"on_each_member's_sign": {"agree": 3, "disagree": 0}, "on_each_pair's_order": {"agree": 3, "disagree": 0}, "mean_difference": 0.173, "mean_absolute_difference_as_percent_of_the_mean_size": 1.6, "mean_absolute_difference_in_changes_between_members_as_percent_of_their_mean_size": 16.2}, "B2GP-PLYP-D3(BJ) against ωB97M-V": {"on_each_member's_sign": {"agree": 3, "disagree": 0}, "on_each_pair's_order": {"agree": 3, "disagree": 0}, "mean_difference": 0.03, "mean_absolute_difference_as_percent_of_the_mean_size": 0.3, "mean_absolute_difference_in_changes_between_members_as_percent_of_their_mean_size": 5.0}, "CCSD(T) against ωB97M-V": {"on_each_member's_sign": {"agree": 3, "disagree": 0}, "on_each_pair's_order": {"agree": 3, "disagree": 0}, "mean_difference": 0.01, "mean_absolute_difference_as_percent_of_the_mean_size": 0.1, "mean_absolute_difference_in_changes_between_members_as_percent_of_their_mean_size": 2.5}}}, {"quantity": "the threshold at 0 K of dissociative attachment, with the electron on what remains, in eV", "methods_and_checks": ["A threshold is the least energy that an electron has to bring for the parts at rest, with no barrier or resonance calculated, and a negative one means that the step gives out energy. Single points in PySCF, in a triple-zeta basis with diffuse functions (quadruple zeta for CCSD(T)), on ωB97X-D3(BJ) structures, with a shared spin–orbit shift and, unless the value is vertical, zero-point energy. A member may never have been made. Each ion has the lowest form that any start reached. Other isomers weren't searched for, and may lie lower. Thresholds of attachment aren't checked against measurements."], "members": [{"member": "e⁻ + SbF2Br → SbF2⁻ + Br", "ωB97M-V": 1.52, "PBE0-D3(BJ)": 1.72, "r²SCAN-D4": 1.85, "B2GP-PLYP-D3(BJ)": 1.67, "CCSD(T)": 1.61}, {"member": "e⁻ + SbFBr2 → SbFBr⁻ + Br", "note": "The methods disagree on the spin of SbFBr⁻: the triplet is lower in PBE0-D3(BJ) and r²SCAN-D4, by up to 0.08 eV. The relaxed SbFBr⁻ is taken as the singlet in every method.", "ωB97M-V": 1.06, "PBE0-D3(BJ)": 1.28, "r²SCAN-D4": 1.39, "B2GP-PLYP-D3(BJ)": 1.22, "CCSD(T)": 1.13}, {"member": "e⁻ + SbBr3 → SbBr2⁻ + Br", "note": "The methods disagree on the spin of SbBr2⁻: the singlet is lower in ωB97M-V, by up to 0.03 eV. The relaxed SbBr2⁻ is taken as the triplet in every method.", "ωB97M-V": 0.68, "PBE0-D3(BJ)": 0.8, "r²SCAN-D4": 0.8, "B2GP-PLYP-D3(BJ)": 0.79, "CCSD(T)": 0.72}], "agreement": {"margin": 0.05, "all methods": {"on_each_member's_sign": {"agree": 3, "disagree": 0}, "on_each_pair's_order": {"agree": 3, "disagree": 0}}, "PBE0-D3(BJ) against ωB97M-V": {"on_each_member's_sign": {"agree": 3, "disagree": 0}, "on_each_pair's_order": {"agree": 3, "disagree": 0}, "mean_difference": 0.18, "mean_absolute_difference_as_percent_of_the_mean_size": 16.6, "mean_absolute_difference_in_changes_between_members_as_percent_of_their_mean_size": 11.9}, "r²SCAN-D4 against ωB97M-V": {"on_each_member's_sign": {"agree": 3, "disagree": 0}, "on_each_pair's_order": {"agree": 3, "disagree": 0}, "mean_difference": 0.26, "mean_absolute_difference_as_percent_of_the_mean_size": 23.9, "mean_absolute_difference_in_changes_between_members_as_percent_of_their_mean_size": 25.0}, "B2GP-PLYP-D3(BJ) against ωB97M-V": {"on_each_member's_sign": {"agree": 3, "disagree": 0}, "on_each_pair's_order": {"agree": 3, "disagree": 0}, "mean_difference": 0.14, "mean_absolute_difference_as_percent_of_the_mean_size": 12.9, "mean_absolute_difference_in_changes_between_members_as_percent_of_their_mean_size": 6.0}, "CCSD(T) against ωB97M-V": {"on_each_member's_sign": {"agree": 3, "disagree": 0}, "on_each_pair's_order": {"agree": 3, "disagree": 0}, "mean_difference": 0.0667, "mean_absolute_difference_as_percent_of_the_mean_size": 6.1, "mean_absolute_difference_in_changes_between_members_as_percent_of_their_mean_size": 6.0}}}]}